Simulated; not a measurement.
{"formula": "Sc5Ni4Zn", "space_group": "P4/mmm", "property": "orbital make-up of the electronic states", "method": {"name": "r²SCAN, with Löwdin's projections of the states", "program": "our DFT code", "known_error": "In our tests on 61 crystals, our DFT code and VASP agreed within 0.05 eV on a centre and 1 point on a share nine times in ten, but another choice of orbitals often changes a share by 10 to 60% of itself, and typically moves a centre by 0.1 eV, or by 0.3 for an early metal's d and 0.7 for a metal's p."}, "notes": ["Our DFT code projects the states on free atoms' orbitals, made orthogonal by Löwdin's method, and our own script averages over energy, so counts and shares are approximate.", "A shell's centre is the mean energy of the middle 80% of its filled states, over all its element's atoms, and its marks are the means around their 10% and 90% points. Its count includes its share of the bonds, so a formally empty shell has one too.", "In our tests against measurement (in arXiv:1505.05245 and arXiv:2007.11150), r²SCAN put the d states of Zn and Cd 1.6 to 3.2 eV too high.", "Energies are from the Fermi level, and states are counted down to −12 eV, or −17 for Sc 3d and Zn 3d. A shell may have gaps between its marks, so its centre is a mean and needn't be a level. Weight in a distant band can pull a mark far out, and the centre too.", "Densities of states are of both spins, and are converged to about 5%, except beside narrow peaks and in dips. Those at the Fermi level are averaged over about 0.1 eV, so beside a steep edge they take in its tail.", "The rest of the states lies in shells that aren't named, such as most elements' outer s, or in no orbital, as between the atoms. Most metals' empty p shells aren't projected on, so their neighbours' counts and shares take in part of that weight.", "The d shell of Sc is wide enough to take in part of the neighbours' states, so its weight in the filled states and at the Fermi level can be too high."], "values": {"filled_shells": {"Sc 3d": {"electrons_per_atom": 2.0, "centre_eV": -2.08, "lower_mark_eV": -3.8, "upper_mark_eV": -0.4}, "Ni 3d": {"electrons_per_atom": 8.9, "centre_eV": -2.11, "lower_mark_eV": -2.9, "upper_mark_eV": -1.2}, "Zn 3d": {"electrons_per_atom": 9.9, "centre_eV": -7.24, "lower_mark_eV": -7.4, "upper_mark_eV": -7.1}}, "states_at_the_fermi_level_per_eV_per_atom": 0.73, "mean_states_per_eV_per_atom_in_ranges_from_the_fermi_level": {"−1.5 to 0 eV": 0.65, "−0.3 to 0 eV": 0.72, "0 to 0.3 eV": 0.67, "0 to 1.5 eV": 0.92}, "shares_at_the_fermi_level_percent": {"Sc 3d": 43, "Ni 3d": 30, "the rest": 27}, "states_at_the_fermi_level_per_eV_per_atom_of_its_element": {"Sc 3d": 0.63, "Ni 3d": 0.54, "Zn 3d": 0.014}}, "structure": {"cell": {"a": 3.163, "c": 16.146}, "sites": [["Sc", "1a", 0, 0, 0], ["Sc", "2g", 0, 0, 0.1943], ["Sc", "2g", 0, 0, 0.3875], ["Ni", "2h", 0.5, 0.5, 0.0975], ["Ni", "2h", 0.5, 0.5, 0.2933], ["Zn", "1d", 0.5, 0.5, 0.5]], "relaxed_in": "r²SCAN", "starting_structure": "a calculated one from the Alexandria database"}, "ground_state": {"method": "r²SCAN", "program": "our DFT code", "energy_above_hull_meV_per_atom": 5, "magnetic_order": "none"}, "notes_on_the_results": {"notes": ["Within 1.5 eV of the Fermi level the density of states, per eV and atom and averaged over about 0.1 eV, is highest (1.73) at +1.15 eV. It stays above half of that from +0.63 to +1.33 eV. Within 1.5 eV of the Fermi level it is lowest (0.43) at the upper end of that range."]}, "run_times": {"this_property": ["Our DFT code, r²SCAN single point with density of states (10 atoms, 363 k-points, 1,764-point k-mesh for the density of states): 17 s on 16 vCPUs (AMD EPYC)."]}}